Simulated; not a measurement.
{"formula": "Rb3Au3Sb2", "space_group": "R-3m", "property": "spin–orbit splittings at the band edges", "method": {"name": "r²SCAN with spin–orbit coupling", "program": "dft", "known_error": "In our tests on 11 semiconductors with no atom heavier than tellurium, r²SCAN's split-off energies were typically 5% under the measured ones (in Carrier and Wei, arXiv:cond-mat/0403409), while its gaps are usually too narrow, and its spin splittings have had only one test against measurement (Sakano et al., arXiv:1205.3005)."}, "notes": ["The bands, and so the gap, were made self-consistent with spin–orbit coupling, with no atom moved.", "The crystal has an inversion, which with time reversal keeps every level twofold, so no band's spins are split.", "Coordinates of k are in the reciprocal axes of the conventional cell.", "The remaining notes are on the crystal's structure and ground state.", "The gap in r²SCAN+rVV10 is typically 20 to 30% too narrow, by our tests."], "structure": {"cell": {"a": 6.406, "c": 21.78}, "sites": [["Rb", "3a", 0, 0, 0], ["Rb", "6c", 0, 0, 0.4198], ["Au", "9d", 0.5, 0, 0.5], ["Sb", "6c", 0, 0, 0.255]], "relaxed_in": "r²SCAN+rVV10", "starting_structure": "a measured one from the Crystallography Open Database"}, "values": {"r²SCAN_gap_without_the_coupling_eV": 1.31, "r²SCAN_gap_with_the_coupling_eV": 1.22, "valence_top_at": "near k = (0.14, 0.43, 0.98)", "conduction_bottom_at": "zone-boundary point k = (0, 0, 1.5)", "valence_spin_splitting_meV": 0, "valence_spin_splitting_coefficient_α_eV_Å": 0, "conduction_spin_splitting_meV": 0, "conduction_spin_splitting_coefficient_α_eV_Å": 0}, "ground_state": {"method": "r²SCAN+rVV10", "program": "dft", "energy_above_hull_meV_per_atom": 0, "magnetic_order": "none"}, "notes_on_the_results": {"notes": ["Without the coupling, neither edge is a threefold level that lies clear of the other bands, so no split-off energy is given."]}, "run_times": {"this_property": ["r²SCAN single point, 2 runs (8 atoms): 7 s (50 k-points) and 18 s (196 k-points) on 4 vCPUs.", "r²SCAN single point with band energies, 2 runs (8 atoms, 50 k-points): 14 s (bands at 49 k-points) and 19 s (bands at 35 k-points) on 4 vCPUs.", "r²SCAN+SOC single point with band energies (8 atoms, 50 k-points, with a search for the band edges over many further k-points): 10 s on 16 vCPUs (AMD EPYC).", "Together these used 6.5 vCPU-minutes."]}}